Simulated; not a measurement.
{"material": "amorphous Ge₃₀In₁₈Te₅₂", "nominal_atomic_percent": {"Ge": 30.0, "In": 18.0, "Te": 52.0}, "how_its_cells_were_made": "A learned potential (a NEP) cooled 6 melts of about 100 atoms (starting temperature 1200 K) at 0.7 to 2.1 K/ps, under 0.3 GPa, and another, PET-MAD, annealed them. VASP, in r²SCAN+rVV10 without spin, then relaxed each glass's atoms and volume at 0 K. The melts were cooled under a load, which was chosen to bring six trial glasses near their measured densities. So fast a quench leaves more disorder than a real glass has, and the composition may really crystallise or unmix.", "cell": "Number 3 of 6. One cell's values scatter about the glass's.", "atoms_in_the_cell": {"Ge": 30, "In": 18, "Te": 52}, "structure": {"method": "A learned potential's quench, last relaxed in r²SCAN+rVV10 by our DFT code.", "cubic_cell_side_angstrom": 14.717, "positions_angstrom": {"Ge": [[11.24, 4.25, 6.99], [12.7, 5.31, 3.3], [8.83, 0.1, 8.18], [7.09, 4.65, 6.53], [3.11, 8.11, 8.29], [0.44, 4.63, 6.37], [13.67, 1.95, 9.55], [6.63, 6.32, 10.51], [3.17, 10.04, 1.65], [12.37, 6.24, 14.36], [4.07, 12.12, 0.61], [7.56, 10.66, 0.85], [0.99, 6.77, 1.52], [5.64, 0.84, 11.13], [10.54, 2.27, 13.39], [1.34, 13.0, 9.01], [14.49, 0.59, 2.57], [9.32, 6.71, 14.49], [0.32, 13.1, 1.61], [3.3, 2.49, 13.4], [7.68, 8.05, 6.76], [14.33, 2.67, 1.13], [11.69, 14.29, 10.95], [10.78, 7.53, 10.91], [7.57, 7.37, 12.68], [0.87, 3.22, 13.75], [13.93, 2.5, 12.03], [4.12, 2.06, 7.33], [6.73, 3.9, 0.75], [5.79, 11.93, 13.43]], "In": [[11.51, 12.57, 2.44], [11.79, 6.87, 6.69], [2.79, 3.33, 9.45], [3.63, 9.01, 12.06], [8.87, 0.33, 14.44], [6.18, 12.41, 7.35], [14.32, 9.74, 9.42], [3.0, 5.01, 5.44], [11.25, 3.11, 9.38], [6.1, 3.64, 10.97], [12.76, 13.1, 6.48], [5.43, 8.35, 5.27], [9.89, 5.3, 3.39], [8.85, 11.43, 5.11], [4.57, 1.47, 2.47], [3.18, 13.04, 4.61], [10.71, 10.29, 13.2], [1.41, 11.86, 12.74]], "Te": [[9.82, 9.17, 0.93], [13.19, 11.8, 0.39], [13.15, 7.66, 1.9], [0.21, 4.36, 9.05], [6.84, 10.21, 3.48], [1.87, 0.96, 4.04], [3.87, 11.79, 11.36], [1.52, 9.51, 14.3], [14.47, 7.12, 5.89], [1.31, 11.3, 3.26], [9.55, 1.44, 10.87], [10.8, 12.93, 8.52], [11.89, 3.65, 1.26], [7.94, 3.84, 13.17], [11.6, 10.94, 4.72], [6.65, 2.6, 8.29], [9.64, 7.75, 5.0], [12.79, 8.57, 12.54], [9.29, 3.3, 5.45], [5.42, 8.58, 9.69], [0.28, 11.28, 7.04], [8.83, 12.96, 1.78], [12.84, 0.61, 13.44], [5.23, 13.4, 2.67], [0.06, 0.35, 7.76], [7.78, 14.02, 5.6], [6.99, 13.5, 9.89], [13.2, 3.05, 5.66], [6.0, 14.67, 13.62], [4.17, 5.63, 7.96], [4.16, 10.67, 6.39], [2.16, 13.91, 14.61], [2.97, 0.68, 10.73], [3.53, 7.11, 3.69], [12.28, 0.15, 3.95], [12.22, 4.52, 11.67], [0.87, 4.34, 2.77], [4.08, 3.95, 1.02], [9.95, 12.82, 12.38], [11.69, 8.89, 8.72], [3.73, 14.13, 7.25], [14.03, 12.19, 10.93], [7.52, 6.19, 1.84], [8.7, 9.39, 11.38], [1.44, 7.85, 10.49], [0.45, 5.8, 13.71], [4.98, 2.96, 4.96], [8.51, 6.23, 8.55], [3.6, 4.71, 11.84], [8.4, 10.4, 7.74], [5.43, 8.11, 14.02], [7.57, 1.94, 2.18]]}}, "density": {"method": "The volume that VASP's r²SCAN+rVV10 gave after the learned potential's quench.", "known_error": "It was about 4% under the measured density in 32 chalcogenide glasses and films.", "g_per_cm3": 5.67}, "thermal_conductivity": {"method": "Calculated by the harmonic theory of Allen and Feldman, in r²SCAN+rVV10 without spin, by our plane-wave PAW DFT code. That relaxed the cell's atoms again at its volume, to 0.003 eV/Å, and found its force constants by perturbation theory, at 300 eV and Γ. They were interpolated to 4×4×4 wavevectors, with the long-ranged forces of the Born charges. A mode's diffusivity sums its couplings to the others by the heat flux, and we gave that sum's delta function a Gaussian's standard deviation of 0.33 meV, which is four spacings of the lower half of the modes. The modes have Bose–Einstein statistics, and the structure is frozen at every temperature. Anharmonicity, the long free paths of sound waves, any electrons' heat and a film's interfaces are left out.", "known_error": "It usually reads low, and it failed its check on changes. For about 35 chalcogenide glasses and films at room temperature, it gave a median of about 0.75 of the measured value, and 0.6 to 1.15 for eight in ten. Most bulk selenides read about 0.7, as did Ge₂Sb₂Te₅, the best-measured film, while one laboratory's films and two Te-rich glasses mostly read high. It followed the changes among bulk Ge–Ga–Se glasses, but among like tellurides it did worse than assuming none. Other temperatures are unchecked, and many such glasses soften or crystallise below 600 K.", "at_300_k_w_per_m_k": 0.155, "along_x_y_and_z_at_300_k_w_per_m_k": [0.155, 0.148, 0.161], "by_temperature_w_per_m_k": {"100 K": 0.143, "150 K": 0.15, "200 K": 0.153, "250 K": 0.154, "300 K": 0.155, "400 K": 0.156, "500 K": 0.156, "600 K": 0.156}}, "dielectric_response": {"method": "Perturbation theory in r²SCAN+rVV10 by our DFT code, on one shifted k-point, with the ions' part from the harmonic modes at Γ. One soft mode can dominate that part in a cell.", "known_error": "These weren't checked against measurements, and defect levels in a quenched cell's gap can inflate them. In 99 chalcogenide cells the electronic constant was a median 6% above that of a method in VASP, and the static one 9%. In this cell, the program warned that the k-points may be too few for this response.", "electronic_dielectric_constant": 16.3, "static_dielectric_constant": 27.1, "mean_born_charges_e": {"Ge": 1.77, "In": 3.04, "Te": -2.07}}, "notes_on_the_results": {"remarks": ["2 of the 6 melts showed Bragg peaks at first, and ended amorphous only when cooled again, faster."]}, "run_times": ["r²SCAN+rVV10 relaxation, perturbation theory with a field and Allen–Feldman sums in our DFT code (100 atoms): 1,255 s on 16 vCPUs (AMD EPYC)."]}